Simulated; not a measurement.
{"formula": "Bi2MnF11", "space_group": "C2/c", "property": "relaxed structure and formation energy", "method": {"name": "r²SCAN+U (U = 1.7 eV on Mn)", "program": "dft", "known_error": "On oxides and halides with a U in our tests, it missed measured formation enthalpies by 0.03 eV per atom and volumes by 1% on average. Its competing phases and elements may have used any of our builds. Put on one zero, their energies agreed within 0.13 meV per atom in nine of ten, but about one magnetic run in fifty ended in another state."}, "notes": ["The values with spin–orbit coupling rest on a further run, with no atom moved and the spins started along c. All the others leave it out. In our tests on four compounds of Pb, formation energies lay 0.12 eV per atom below measured enthalpies on average without the coupling, and 0.03 below with it.", "The hull is built from a list of measured and predicted phases of these elements, in the same method. Most of those were relaxed by a learned potential and then loosely by DFT, which in a few left the potential's cell as it was.", "The energies of the metals with a U, and of O₂, F₂ and Cl₂, each have a shift that is fitted to measured formation enthalpies.", "In our tests on fluorides of Cr and Co, the method favoured the metal's higher valence by about 0.2 eV per metal atom, which bears on the energy above the hull.", "The states at the Fermi level are averaged over about 0.1 eV.", "A label such as F1 counts that element's sites, in the structure's order.", "The formation energy is relative to rhombohedral Bi, Mn's fitted energy and F₂'s fitted energy.", "Our list of phases has no other structure of this formula, so none was compared.", "r²SCAN+U can choose the wrong magnetic order, or give one to a crystal that really has none."], "caution": "Some of these results are doubtful; see the notes after them.", "values": {"formation_energy_eV_per_atom": -2.381, "energy_above_hull_meV_per_atom": 34, "band_gap_eV": 0.0, "states_at_fermi_level_per_eV_per_atom": 0.12, "unenhanced_sommerfeld_coefficient_mJ_per_K2_per_mol_of_atoms": 0.27, "density_g_per_cm3": 5.52, "volume_Å3_per_atom": 14.66, "magnetic_order": "ferromagnetic", "kind_of_order_is_decided_in_this_method": false, "net_moment_μB_per_formula_unit": 3.0, "formation_energy_with_spin_orbit_eV_per_atom": -2.293, "band_gap_with_spin_orbit_eV": 0.0, "states_at_fermi_level_with_spin_orbit_per_eV_per_atom": 0.12, "dimensions_of_bonding": 3, "is_polar": false, "nearest_neighbours_Å": {"Mn–F": 1.74, "Bi–F": 2.2}, "neighbours": {"Bi": "7 F at 2.20 to 2.29 Å", "Mn": "6 F (2 at 1.74, 2 at 1.82 and 2 at 1.87 Å) [MnF₆ octahedron, angles 85 to 95°]", "F1, F5 and F6": "2 Bi at 2.20 to 2.29 Å (161 to 180° apart)", "F2 and F4": "1 Mn at 1.82 to 1.87 Å and 1 Bi at 2.26 to 2.27 Å (Mn–F–Bi 164 to 166°)", "F3": "1 Mn at 1.74 Å"}, "lowest_mixture_of_other_formulas": [{"formula": "BiF3", "space_group": "Pnma", "share_of_atoms": 0.429, "formation_energy_eV_per_atom": -2.628, "structure_is_from": "the Materials Project"}, {"formula": "MnF4", "space_group": "I4_1/a", "share_of_atoms": 0.357, "formation_energy_eV_per_atom": -2.434, "structure_is_from": "the Materials Project"}, {"formula": "BiF5", "space_group": "I4/m", "share_of_atoms": 0.214, "formation_energy_eV_per_atom": -1.958, "structure_is_from": "the Materials Project"}], "energy_above_that_mixture_meV_per_atom": 34}, "structure": {"cell": {"a": 14.522, "b": 8.127, "c": 8.819, "beta": 127.95}, "sites": [["Bi", "8f", 0.185, 0.0611, 0.2232], ["Mn", "4e", 0, 0.4274, 0.25], ["F", "4a", 0, 0, 0], ["F", "8f", 0.0689, 0.2627, 0.2011], ["F", "8f", 0.0658, 0.4224, 0.705], ["F", "8f", 0.1314, 0.4135, 0.4989], ["F", "8f", 0.1724, 0.0046, 0.9565], ["F", "8f", 0.2443, 0.1983, 0.7844]], "relaxed_in": "r²SCAN+U (U = 1.7 eV on Mn)", "before_relaxation": {"source": "a calculated one from the Alexandria database", "space_group": "C2/c", "cell": {"a": 13.745, "b": 8.622, "c": 10.146, "beta": 132.07}, "sites": [["Bi", "8f", 0.2059, 0.0847, 0.1885], ["Mn", "4e", 0, 0.39, 0.25], ["F", "4a", 0, 0, 0], ["F", "8f", 0.0799, 0.2338, 0.2266], ["F", "8f", 0.0829, 0.4608, 0.7204], ["F", "8f", 0.1405, 0.3903, 0.4925], ["F", "8f", 0.1626, 0.0988, 0.9509], ["F", "8f", 0.2318, 0.1656, 0.7595]]}}, "notes_on_the_results": {"notes": ["DFT reaches this structure both by itself and after a learned potential has taken the relaxation's first steps. No distortion of lower symmetry was looked for, except any that an order of spins or orbitals brings, so the crystal may be unstable against one.", "Another state ties with parallel spins, which are shown by convention.", "The crystal's relaxation moved far from the starting structure.", "Through its 7 F, Bi shares corners with 5 Bi and 2 Mn. Through its 6 F, Mn shares corners with 4 Bi.", "The magnetic order is undecided, since the lowest states are too close to rank with confidence.", "Occupations of the d shells' natural orbitals, out of 1 for each spin, with U = 1.7 eV on Mn: Mn, majority 0.99 × 3, 0.41, 0.39 and minority 0.30, 0.28, 0.15, 0.13 × 2.", "The electrons with a U may settle in several states, and this is the lowest that a search found in this cell.", "Its Fermi level lies about 1.1 eV below a gap of about 1.7 eV, with 2 holes between them for every 28 atoms.", "The crystal comes out as a metal with its U, which suits insulators: a U favours moments, and an order of charges or orbitals that would open a gap can be missed."]}, "run_times": {"relaxation_and_ground_state": ["The learned potential PET-OMat, first guess at the structure, which DFT may not use (28 atoms): 13 s on 4 vCPUs (AMD EPYC).", "r²SCAN+U single point, 37 runs: from 10 s (28 atoms, 3×3×3 k-mesh, spin-polarised) to 68 s (56 atoms, 108 k-points, spin-polarised) on 16 vCPUs (AMD EPYC), summing to 15 min.", "r²SCAN+U single point, 6 runs (28 atoms, 16 k-points, spin-polarised, light settings): 19 to 32 s each on 4 vCPUs (AMD EPYC), summing to 2.4 min.", "r²SCAN+U search for the lowest filling of the orbitals, 3 runs (28 atoms, 9 k-points, spin-polarised, light settings): 26 s to 2.7 min each on 4 vCPUs (AMD EPYC), summing to 4.5 min.", "r²SCAN+U relaxation, 3 runs (28 atoms, spin-polarised): from 16 s (45 k-points, 2 steps) to 57 s (108 k-points, 7 steps) on 16 vCPUs (AMD EPYC), summing to 2.1 min.", "r²SCAN+U single point with band energies (28 atoms, 6×6×6 k-mesh, bands at 150 k-points, spin-polarised): 85 s on 16 vCPUs (AMD EPYC).", "r²SCAN+U single point with density of states (28 atoms, 48 k-points, 384-point k-mesh for the density of states, spin-polarised): 46 s on 16 vCPUs (AMD EPYC).", "r²SCAN+U+SOC single point with density of states (28 atoms, 48 k-points, 384-point k-mesh for the density of states): 2.5 min on 16 vCPUs (AMD EPYC).", "Together these used 6.3 vCPU-hours."]}}